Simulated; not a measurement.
{"formula": "Ba3Al5", "space_group": "P6_3/mmc", "property": "optical response and colour of a metal", "method": {"name": "r²SCAN", "program": "dft", "known_error": "In our tests on 21 metals, its reflectance near 633 nm missed the measured one by 4 percentage points in the median, but by 19 to 28 in copper, TiN and AuAl₂, and in an earlier test by 38 in VN."}, "notes": ["The spectrum is that of independent particles, without local fields or spin–orbit coupling. The free electrons' damping isn't calculated, but taken as 0.1 eV. The transitions between bands are smeared by 0.1 eV, and their lifetimes, which would smooth peaks and dips, are left out.", "A reflectance is a flat surface's at normal incidence, and the colour is that of its mirror reflection in daylight. They and ε are means over polarisations. The film is free-standing and has that mean ε, and the sunlight is AM1.5G. The sphere is far smaller than the wavelength, and a value for a range is a mean over photon energy. The dip is the lowest clear local minimum from 390 to 750 nm, and its place is only rough.", "The lowest plasmon is taken as the first energy at which ε₁ rises through zero with an ε₂ under 2, or under 5 if that zero is sharp. The strongest peak of energy loss can lie far higher. Over 8 eV ε₁ often grazes zero, so the plasmon can be many eV wide, and another zero could have counted. Its energy hasn't been tested against measurement."], "values": {"unscreened_plasma_energy_of_free_electrons_eV": 2.51, "least_unscreened_plasma_energy_over_polarisations_eV": 2.37, "polarisation_of_plasmon_and_onset": "along c", "lowest_plasmon_eV": 10.35, "interband_onset_eV": null, "reflectance_percent": {"450 nm": 53, "550 nm": 51, "633 nm": 51, "650 nm": 51}, "permittivity_at_633_nm": {"ε1": 2.5, "ε2": 20}, "dip_in_reflectance": {"wavelength_nm": 520, "reflectance_percent": 50}, "interband_ε2": {"0.5 eV": 34, "0.75 eV": 43, "1 eV": 30, "1.25 eV": 21, "1.5 eV": 22, "2 eV": 19, "3 eV": 15, "5 eV": 4.0}, "colour_CIELAB": {"L*": 77, "a*": 2, "b*": -2, "C*": 2}, "sunlight_absorbed_by_an_opaque_piece_percent": 46, "daylight_through_a_10_nm_film_percent": 25, "width_of_hyperbolic_range_eV": 0.0, "absorption_of_a_small_sphere_in_water_um2_per_um3": {"400 to 700 nm": 15, "700 to 1350 nm": 5.7}, "mean_interband_ε2_from_800_to_2500_nm": 29}, "structure": {"cell": {"a": 6.04, "c": 14.859}, "sites": [["Ba", "2a", 0, 0, 0], ["Ba", "4f", "1/3", "2/3", 0.126], ["Al", "4f", "1/3", "2/3", 0.6159], ["Al", "6h", 0.8438, 0.6876, 0.25]], "relaxed_in": "r²SCAN", "starting_structure": "a calculated one from the Materials Project"}, "ground_state": {"method": "r²SCAN", "program": "dft", "energy_above_hull_meV_per_atom": 4, "magnetic_order": "none"}, "notes_on_the_results": {"notes": ["The free electrons' plasma energy is 2.51 eV (2.4 across c and 2.8 along c). The plasmon is given for light polarised along c, where the crystal conducts best. That polarisation's ε₁ first rises through zero at 0.51 eV, but with an ε₂ of 16 that is too damped to count as a plasmon. The lowest zero that is sharp, or has little loss, is the plasmon at 10.35 eV.", "Up to 8 eV, the mean ε₂ of the transitions between bands has a local peak of 46 at 0.8 eV. For light polarised along c, the ε₂ of the transitions between bands is already over 1 at 0.3 eV, the lowest energy that is looked at, so no onset is given. A clear window, in which it stays under 1 just above the plasmon, is looked for only where the plasmon lies under 5 eV.", "At 633 nm, depending on the polarisation, it reflects 53% across c and 47% along c, a contrast of 6 points.", "The absorption of a small sphere of it in water has no strong, clear peak between 0.5 and 5 eV, but rises to 128 μm² per μm³ by 5 eV. The sphere's plasmon needs ε₁ near −3.5 and a small ε₂.", "From 2.11 eV to 2.90 eV, ε₁ is negative for one polarisation and positive for another, and that is the widest of several such stretches. But to count as hyperbolic it has to be larger in size than ε₂ in both, and no such range is 0.05 eV wide. Within that stretch it comes nearest at 2.71 eV, where ε is −2.6 + 17i across c and 2.6 + 17i along c."]}, "run_times": {"this_property": ["r²SCAN single point with independent-particle optics (16 atoms, 147 k-points, 157 empty bands): 25 min on 4 vCPUs (AMD EPYC)."]}}